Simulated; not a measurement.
{"formula": "Pt4B3", "space_group": "C2/c", "property": "surface energy and work function", "of": {"face": "(0 0 1)", "terminations": ["B, with Pt at 0.12 Å beneath it as cut", "Pt, with B at 0.26 Å beneath it as cut"]}, "method": {"name": "r²SCAN on a slab", "program": "dft", "known_error": "In our r²SCAN tests, work functions were 0.2 eV too low on average and up to 0.7 (37 faces of 16 crystals), and five elements' mean surface energies within 21% of measurement; compounds' are untested."}, "notes": ["The surface stress is rough: in our test on one face of a metal, it went from 0.8 to 1.9 N/m with the mesh and the thickness.", "The cut breaks 19.1 Pt–B (2.12 to 2.24 Å) and 15.3 Pt–Pt (2.95 to 3.02 Å) bonds per nm², for the two new faces together.", "The slab's two sides differ, so its energy and stress are their means, and any pair of numbers is in the order of the terminations.", "The slab is bare and stoichiometric. A learned potential (PET-OMat) chose its cut and starting positions, from which r²SCAN relaxed it, with its middle held. A reconstruction may have been missed, and no other thickness was tried.", "The values leave out spin–orbit coupling."], "structure": {"cell": {"a": 9.61, "b": 5.443, "c": 6.741, "beta": 90.7}, "sites": [["Pt", "8f", 0.0223, 0.2488, 0.0342], ["Pt", "8f", 0.221, 0.3937, 0.711], ["B", "4e", 0, 0.5571, 0.25], ["B", "8f", 0.1622, 0.048, 0.5517]], "relaxed_in": "r²SCAN", "starting_structure": "a calculated one from the Open Quantum Materials Database", "slab": {"atoms": 28, "thickness_A": 13.5, "surface_cell": {"a": 5.44, "b": 5.52, "gamma": 119.5}}}, "values": {"mean_surface_energy_J_per_m2": 1.55, "work_function_eV": [4.92, 5.24], "mean_tensile_surface_stress_averaged_over_directions_N_per_m": 0.5, "outer_atoms_move_out_from_slab_middle_A": [{"B": -0.42}, {"Pt": -0.21}]}, "ground_state": {"method": "r²SCAN", "program": "dft", "energy_above_hull_meV_per_atom": 63, "magnetic_order": "none"}, "notes_on_the_results": {"notes": ["Another cut of this face gives 1.45 J/m²."]}, "run_times": {"this_property": ["The learned potential PET-OMat, first guess at the structure, which DFT may not use (14 atoms): 12 s on 4 vCPUs (AMD EPYC).", "The learned potential PET-OMat, screening and relaxations of candidate slabs, 4 runs (at most 112 atoms): from 61 s (1 face) to 11 min (12 faces) on 16 vCPUs, summing to 16 min.", "r²SCAN relaxation in a fixed cell (42 atoms, 42 k-points, cell with vacuum, 8 steps): 8 s on one H100 GPU.", "r²SCAN relaxation in a fixed cell, 4 runs (cell with vacuum): from 56 s (56 atoms, 28 k-points, 7 steps) to 1.8 min (42 atoms, 42 k-points, 7 steps) on 16 vCPUs, summing to 5.5 min.", "r²SCAN single point, 8 runs: from 26 s (14 atoms, 10×10×10 k-mesh) to 2.5 min (42 atoms, 90 k-points, cell with vacuum) on 16 vCPUs, summing to 11 min.", "r²SCAN single point (14 atoms, 1,260 k-points): 4.4 min on 4 vCPUs (Intel Xeon Platinum 8124M).", "Together these used 9.0 vCPU-hours and 8 s of an H100.", "These runs were for 5 cuts of its faces together."]}}